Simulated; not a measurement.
{"formula": "Sr3Sn2O7", "space_group": "I4/mmm", "property": "band gap under pressure", "method": {"name": "r²SCAN, from cells of slightly less and more volume with the shape and atoms relaxed, at 0 K", "program": "dft", "known_error": "In our tests of r²SCAN on nine mostly stiff crystals without moments, the gap's dE/d ln V was on average 1.0 eV from the measured one and its dE/dP 7 meV per GPa, though a soft crystal's error per GPa can be many times that."}, "notes": ["The slopes leave out spin–orbit coupling, which can change them.", "The remaining notes are on the crystal's structure and ground state.", "The gap in r²SCAN is typically 20 to 30% too narrow, by our tests."], "structure": {"cell": {"a": 4.063, "c": 20.671}, "sites": [["Sr", "2a", 0, 0, 0], ["Sr", "4e", 0, 0, 0.1857], ["Sn", "4e", 0, 0, 0.4011], ["O", "2b", 0, 0, 0.5], ["O", "4e", 0, 0, 0.3021], ["O", "8g", 0, 0.5, 0.097]], "relaxed_in": "r²SCAN", "starting_structure": "a calculated one from the Alexandria database"}, "values": {"gap_slope_with_pressure_meV_per_GPa": 76.6, "gap_slope_with_log_volume_eV": -10.7, "least_direct_gap_slope_with_log_volume_eV": -11.0, "hydrostatic_bulk_modulus_GPa": 140}, "ground_state": {"method": "r²SCAN", "program": "dft", "energy_above_hull_meV_per_atom": 14, "band_gap_eV": 2.96, "band_gap_with_spin_orbit_eV": 2.97, "magnetic_order": "none"}, "notes_on_the_results": {"notes": ["With 2% less and more volume (steps of 0.02 in ln V), and the shape and atoms relaxed, the pressure changes by +2.93 and −2.67 GPa, which is a bulk modulus of 140 GPa. Each 1% of volume changes a by 0.34% and c by 0.31%.", "The r²SCAN gap changes by +218 meV when squeezed and by −210 meV when stretched, so dE/d ln V is −10.72 eV and dE/dP is 76.6 meV per GPa.", "The least direct gap changes by +224 meV when squeezed and by −216 meV when stretched, so its dE/d ln V is −11.01 eV and its dE/dP is 78.7 meV per GPa.", "The remaining notes are on the crystal's structure and ground state.", "Another structure of this formula, one from the Materials Project in space group Cmcm, lies 13 meV per atom below the crystal."]}, "run_times": {"this_property": ["r²SCAN relaxation in a fixed cell, 5 runs (12 atoms, 243 k-points): from 6 s (2 steps) to 9 s (4 steps) on 16 vCPUs (AMD EPYC), summing to 39 s.", "r²SCAN single point with band energies, 3 runs (12 atoms, 64 k-points, bands at 27 k-points): 8 to 11 s each on 4 vCPUs (AMD EPYC), summing to 30 s.", "Together these used 12 vCPU-minutes."]}}